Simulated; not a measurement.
{"formula": "KNaIn2Br6", "space_group": "R3", "property": "band gap", "method": {"name": "HSE06, without phonons or spin–orbit coupling, but for the values that name the coupling", "program": "dft", "known_error": "In our tests on 31 oxides and halides of Zn, Cd, Ga, In, Ge, Sn or Sb, HSE06's gap was nearly always narrower than the measured one, by 0.55 eV on average."}, "notes": ["Coordinates of k are in the reciprocal axes of the conventional cell."], "structure": {"cell": {"a": 7.724, "c": 19.453}, "sites": [["K", "3a", 0, 0, 0], ["Na", "3a", 0, 0, 0.492], ["In", "3a", 0, 0, 0.198], ["In", "3a", 0, 0, 0.6923], ["Br", "9b", 0.0065, 0.7121, 0.7671], ["Br", "9b", 0.069, 0.3807, 0.2712]], "relaxed_in": "r²SCAN+rVV10", "starting_structure": "a calculated one from the Alexandria database"}, "values": {"band_gap_eV": 2.22, "gap_type": "indirect", "valence_top_at": "zone-boundary point k = (0, 0.5, 1)", "conduction_bottom_at": "zone-boundary point k = (0.5, 0, 0.5)", "least_direct_gap_eV": 2.48, "least_direct_gap_at": "zone-boundary point k = (0.5, 0, 0.5)", "band_gap_with_spin_orbit_eV": 2.21}, "ground_state": {"method": "r²SCAN+rVV10", "program": "dft", "energy_above_hull_meV_per_atom": 62, "band_gap_eV": 1.77, "magnetic_order": "none"}, "notes_on_the_results": {"notes": ["The gap with spin–orbit coupling is HSE06's, less the 0.01 eV that the coupling takes from the gap in r²SCAN on this structure."]}, "run_times": {"this_property": ["HSE06 single point with band energies (10 atoms, 3×3×3 k-mesh, bands at 3 k-points): 13 s on 16 vCPUs (AMD EPYC).", "r²SCAN single point, 2 runs (10 atoms): 7 s (3×3×3 k-mesh) and 22 s (5×5×5 k-mesh) on 4 vCPUs (Intel Xeon).", "r²SCAN single point with band energies, 2 runs (10 atoms, 3×3×3 k-mesh): 30 s (bands at 48 k-points) and 31 s (bands at 45 k-points) on 4 vCPUs (Intel Xeon).", "r²SCAN+SOC single point with band energies (10 atoms, 3×3×3 k-mesh, with a search for the band edges over many further k-points): 11 s on 16 vCPUs (AMD EPYC).", "Together these used 12 vCPU-minutes.", "Of these, the runs added for a study of the band edges with spin–orbit coupling (methods run: r²SCAN, r²SCAN+SOC) used 8.9 vCPU-minutes.", "A calculation may also rest on runs that weren't added for it."]}}